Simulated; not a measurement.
{"step": "H2O* + O* → 2 OH*", "face": "Rh(211)", "about": "Part of a network of reactions for the thermal atomic layer deposition of Rh on itself. The slab was cut from the crystal at rev-vdW-DF2's lattice (a = 3.811 Å), and is 8.4 Å thick, with its lowest 50% of atoms held. It has (111) terraces three atoms wide, between (100) steps. In rev-vdW-DF2's tests of this slab with Cl, CO and an adatom, a finer k-mesh than the energies' moved an energy of adsorption by up to 0.02 eV (1.3%), a wider cell (where the site was the same) by 0.006 eV (0.4%), and more held layers by 0.03 eV (1.7%), where the percentages are of those energies' mean size. The clean slab has no moment in rev-vdW-DF2, but r²SCAN+rVV10 has a magnetic state that is 2 meV an atom lower, which isn't used.", "method": "Plane-wave PAW DFT in our DFT code. rev-vdW-DF2 made the structures and vibrations, from starts that learned potentials proposed, and r²SCAN+rVV10, optB88-vdW and RPBE are single points on those structures. optB88-vdW is close kin to rev-vdW-DF2, so their agreement shows little, and RPBE has no dispersion, so it binds large fragments too weakly. A star marks what is adsorbed. Each fragment is alone in its cell on a clean face, where a film that grows is crowded and rough. Energies are electronic, with no zero-point energy unless they say so. The slab is Rh72, with its lowest 36 atoms held, in a cell of 1.07 nm² by 25 Å, with a dipole correction. Its k-mesh is 2×2 shifted for structures and 3×3 for energies, which are extrapolated from a Gaussian smearing of 0.2 eV. Each energy had a search for lower electronic states. rev-vdW-DF2's also tested for a magnet, and the other methods have spin only where it found one. Wavenumbers are with the slab held still, so by the reduced mass the stretch of a bond to one of its atoms is too low, by up to about half where that atom is much the lighter. Reactants and products are each at their lowest found, and apart, from runs that aren't among those timed here. Atoms count as bonded within 1.22 times the sum of their covalent radii plus 0.1 Å, and hollows of different stacking aren't told apart.", "search": "The learned potential PET-MAD began 18 scans and 40 guesses with the bonds half made, and refined the lowest, which it also tried at 24 other places. Another learned potential climbed from 32 copies of the lowest tops. DFT tried 2 of the lowest paths, and a lower one may exist. Moves between sites and conformers are taken to be faster than the step. One calculator jumped between all these structures, which is the likely cause of any warning on its trajectory's energy.", "known_errors": ["Against 15 barriers of small molecules on Ru, Rh, Ir and NiAl, derived from measurements (three are those of functionals that match molecular beams, one of them RPBE), the mean absolute error was 0.41 eV (46% of the mean size) in rev-vdW-DF2, 0.50 (55%) in r²SCAN+rVV10, 0.35 (39%) in optB88-vdW and 0.16 (18%) in RPBE. On average rev-vdW-DF2 put the 7 from the gas 0.56 eV (77%) too low, the 5 splittings on the surface 0.29 eV (31%) too low and the 3 recombinations 0.28 eV (22%) too high. In rev-vdW-DF2, 29 differences between them of over 0.2 eV (0.87 on average) were 58% off, and 86% had the right sign. So rev-vdW-DF2 missed our pass mark (0.2 eV and 25%, with differences under 50% off and 85% right in sign). RPBE met it. Trends between faces are barely tested. No measured case had a halogen, a precursor or a large ligand, or was on Mo or a silicide.", "A random 162 steps were searched again on PET-MAD alone, about three times as hard and from another seed. In rev-vdW-DF2 its top was over 0.1 eV lower (about 14% of a typical barrier) in 24, and that much higher in 11. Only 10 of the lower ones were converged saddles that lead to the products, and those were at most 0.5 eV lower.", "As a test of the program alone, VASP made r²SCAN+rVV10 single points on the same structures for 1099 steps of smaller fragments without spin. Its barriers differed from our DFT code's by a mean 0.004 eV (0.6% of their mean size), and by at most 0.03."], "outcome": "The top is a saddle that was converged on DFT's forces, with a negative curvature along its mode. DFT relaxations from its two sides gave the structures before and after it. Those could stop at 0.05 eV/Å, so either may be a shelf and no true minimum.", "top_above_the_reactants_eV": {"rev-vdW-DF2": 0.07, "r²SCAN+rVV10": 0.03, "optB88-vdW": 0.06, "RPBE": 0.27, "range": "0.24 eV, 223% of their mean size (0.04 eV without RPBE)"}, "reaction_energy_eV": {"rev-vdW-DF2": -0.6, "r²SCAN+rVV10": -0.72, "optB88-vdW": -0.62, "RPBE": -0.54, "range": "0.18 eV, 29% of their mean size (0.12 eV without RPBE)", "signs": "agree"}, "rates": {"about": "By transition-state theory, at kT/h over the highest in free energy of the top and the two sides, with no tunnelling, diffusion or count of equivalent paths. Where two fragments meet, a constant is per site, and is to be multiplied by both coverages. The adsorbate's atoms vibrate harmonically on a rigid slab, with imaginary modes and those under 50 cm⁻¹ raised to that, which understates the entropy of what is loosely bound.", "°C": [200, 300, 400], "forward": {"rev-vdW-DF2_zero_point_change_to_the_top_eV": -0.1, "rev-vdW-DF2_prefactor_over_the_top_at_300_°C_per_s": "1.5e+11", "log10_rate_constant_per_s": {"rev-vdW-DF2": [11.5, 11.4, 11.3], "r²SCAN+rVV10": [11.9, 11.8, 11.6], "optB88-vdW": [11.6, 11.5, 11.4], "RPBE": [9.5, 9.7, 9.9], "range": [2.4, 2.1, 1.7], "range_without_RPBE": [0.4, 0.4, 0.3]}}, "backward": {"rev-vdW-DF2_zero_point_change_to_the_top_eV": -0.11, "rev-vdW-DF2_prefactor_over_the_top_at_300_°C_per_s": "2.3e+12", "log10_rate_constant_per_s": {"rev-vdW-DF2": [6.3, 7.4, 8.1], "r²SCAN+rVV10": [5.6, 6.7, 7.6], "optB88-vdW": [6.3, 7.3, 8.1], "RPBE": [5.0, 6.3, 7.2], "range": [1.3, 1.1, 0.9], "range_without_RPBE": [0.7, 0.7, 0.5]}}}, "in_rev-vdW-DF2": {"apart": {"H2O*": "O to 1 Rh", "O*": "O to 2 Rh", "OH*": "O to 2 Rh"}, "along_the_path": {"before": {"eV_against_the_top_on_the_structures_mesh": -0.18, "parting_O1–H2_Å": 1.01, "forming_H2–O4_Å": 1.76, "bonded": "O to 1 Rh; O to 2 Rh"}, "top": {"eV_against_the_top_on_the_structures_mesh": 0.0, "parting_O1–H2_Å": 1.3, "forming_H2–O4_Å": 1.16, "bonded": "O to 1 Rh; O to 2 Rh"}, "after": {"eV_against_the_top_on_the_structures_mesh": -0.02, "parting_O1–H2_Å": 1.56, "forming_H2–O4_Å": 1.04, "bonded": "O to 1 Rh; O to 2 Rh"}}, "at_the_top": {"bonds_to_the_slab_Å": {"O1–Rh(s)": [2.08], "O4–Rh(s)": [1.99, 1.99]}, "own_bonds_Å": {"O1–H3": 0.98, "H2–O4": 1.16}, "bader_charge_e": -0.83, "bader_charges_e": {"O1": -1.04, "H2": 0.61, "H3": 0.54, "O4": -0.93}, "work_function_eV": {"clean": 5.15, "with_it": 5.2}, "d_band_centre_of_the_bonded_atoms_when_clean_eV": -1.69, "largest_move_of_a_slab_atom_Å": 0.11, "wavenumbers_cm-1": "647i 118 168 329 340 430 529 736 809 1191 1407 3631", "structure_Å": "O1 0.00 0.00 1.21; H2 -0.84 -1.00 1.20; H3 -0.42 0.72 1.72; O4 -1.58 -1.89 1.20; Rh(s) 0.60 0.79 -0.62; Rh(s) -3.20 -1.69 0.07; Rh(s) -1.05 -3.44 0.06"}}, "notes_on_the_results": {"doubts": ["The minimum just before the top, with the reactants side by side, lies 0.11 eV below them apart, so the barrier from there is that much higher."]}, "run_times": ["a search for a fragment's poses with the learned potential PET-MAD (75 atoms): 147 s on 16 vCPUs (AMD EPYC).", "a search for a step's saddles with the learned potential PET-MAD (76 atoms): 1,843 s on 16 vCPUs (AMD EPYC).", "rev-vdW-DF2 search for a saddle and its ends in our DFT code, with the learned potential PET-MAD choosing the steps (76 atoms): 757 s on 16 vCPUs (Intel Xeon).", "rev-vdW-DF2 relaxation of a slab in our DFT code (72 atoms): 34 s on 16 vCPUs (AMD EPYC).", "rev-vdW-DF2 single point on a slab in our DFT code, with a search for lower electronic states, 3 runs (72 to 76 atoms): 25 to 363 s each on 16 vCPUs (AMD EPYC).", "r²SCAN+rVV10 single point on a slab in our DFT code, with a search for lower electronic states, 2 runs (72 to 76 atoms): 122 to 185 s each on 16 vCPUs (AMD EPYC).", "optB88-vdW single point on a slab in our DFT code, with a search for lower electronic states, 2 runs (72 to 76 atoms): 38 to 132 s each on 16 vCPUs (AMD EPYC, Intel Xeon).", "RPBE single point on a slab in our DFT code, with a search for lower electronic states, 2 runs (72 to 76 atoms): 29 to 68 s each on 16 vCPUs (AMD EPYC).", "searches for saddles and their ends with a learned potential, and not DFT (76 atoms): 9 s on one shared H100.", "rev-vdW-DF2 force constants of an adsorbate by finite differences in our DFT code (76 atoms): 359 s on 16 vCPUs (AMD EPYC)."]}